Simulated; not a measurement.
{"formula": "Fe2(PO4)3", "space_group": "R-3c", "property": "magnetic ground state among collinear orders", "method": {"name": "r²SCAN+U (U = 2.5 eV on Fe)", "program": "dft", "known_error": "On oxides and halides with a U in our tests, it told rightly whether a magnet has a net moment or is an antiferromagnet in 158 of 184, missed measured ordered moments by 0.3 μB on average, and gave an order to 10 of 11 that really have none. Its competing phases and elements may have used any of our builds. Put on one zero, their energies agreed within 0.13 meV per atom in nine of ten, but about one magnetic run in fifty ended in another state."}, "notes": ["The moments are spins alone, and a site's is that within a sphere whose radius is about 0.4 of its atom's shortest bond.", "A label such as O1 counts that element's sites, in the structure's order."], "caution": "Some of these results are doubtful; see the notes after them.", "values": {"magnetic_order": "ferromagnetic", "kind_of_order_is_decided_in_this_method": true, "net_moment_μB_per_formula_unit": 13.0, "magnetisation_T": 0.62, "site_moments_μB": {"Fe": 4.07, "O1": 0.28, "O2": 0.27}, "spin_polarisation_at_fermi_level_percent": -100, "whole_band_gap_of_the_insulating_spin_eV": 7.07, "list_of_orders": [{"order": "parallel spins", "energy_meV_per_magnetic_atom": 0}, {"order": "spins opposed in half of the Fe–Fe pairs at 4.75 Å, none at 5.11 Å and half at 5.72 Å", "energy_meV_per_magnetic_atom": 22}, {"order": "spins opposed in all of the Fe–Fe pairs at 4.75 Å, none at 5.11 Å and all at 5.72 Å", "energy_meV_per_magnetic_atom": 41}, {"order": "spins opposed in none of the Fe–Fe pairs at 4.75 Å, 1/3 at 5.11 Å and 2/3 at 5.72 Å", "energy_meV_per_magnetic_atom": 58}]}, "structure": {"cell": {"a": 8.688, "c": 22.51}, "sites": [["Fe", "12c", 0, 0, 0.1446], ["P", "18e", 0.2825, 0, 0.25], ["O", "36f", 0.0345, 0.2039, 0.905], ["O", "36f", 0.0341, 0.2015, 0.1948]], "relaxed_in": "r²SCAN+U (U = 2.5 eV on Fe)", "starting_structure": "a calculated one from the Alexandria database"}, "ground_state": {"method": "r²SCAN+U", "program": "dft", "energy_above_hull_meV_per_atom": 184}, "notes_on_the_results": {"notes": ["By their coarse meshes of k-points, the list's energies can be several meV off.", "The polarisation is averaged over about 0.1 eV, and is negative since it favours the minority spin.", "This is the lowest state found from 13 collinear starts. The list's distances and energies, per Fe, are from rougher runs with fewer k-points, on the structure relaxed from parallel spins. With the two compared states relaxed and with the full k-points, the best other state (spins opposed in none of the pairs at 4.75 Å, 1/3 at 5.11 Å and 2/3 at 5.72 Å) lies 10.1 meV per Fe higher. The list leaves out further states, from +72 up.", "The best other state, which lay at +58 meV per Fe in the rougher runs, has relaxed into a structure that differs from the ground state's by a strain of up to 1.6% and shifts of up to 0.17 Å. A start with parallel spins that is relaxed from there reaches no clearly lower form.", "The Fe ions lie on a symmetry axis and, by a rough count from the net moment, may have their d level partly filled, and no run started from a Jahn–Teller distortion that alternates from ion to ion. So r²SCAN+U could have missed a gap that needs such a distortion, or an order of the orbitals or charges.", "The electrons with a U may settle in several states, and this is the lowest that a search found in this cell.", "It is a half-metal, with its gap in the majority spin.", "The crystal comes out as a metal with its U, which suits insulators: a U favours moments, and an order of charges or orbitals that would open a gap can be missed."]}}